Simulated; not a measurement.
{"fragment": "CH2C(O)CHC(CH)O", "formula": "C5H4O2", "face": "RuAl(110)", "about": "Part of a network of reactions for the thermal atomic layer deposition of RuAl on itself. The slab was cut from the crystal at rev-vdW-DF2's lattice (a = 2.993 Å), and is 6.3 Å thick, with its lowest 50% of atoms held and Al and Ru outermost. In rev-vdW-DF2 its surface energy is 42% above that of the lowest face that was tried, (100), at chemical potentials midway between those of the film's equilibria with its two neighbouring solids. In rev-vdW-DF2's tests of this slab with Cl, CO and an adatom, a finer k-mesh than the energies' moved an energy of adsorption by up to 0.007 eV (0.4%), a wider cell (where the site was the same) by 0.01 eV (0.6%), and more held layers by 0.05 eV (2.7%), where the percentages are of those energies' mean size. The clean slab has no moment in rev-vdW-DF2, but r²SCAN+rVV10 has a magnetic state that is 1 meV an atom lower, which isn't used.", "method": "Plane-wave PAW DFT. rev-vdW-DF2 made the structures and vibrations, from starts that learned potentials proposed, and r²SCAN+rVV10, optB88-vdW and RPBE are single points on those structures. optB88-vdW is close kin to rev-vdW-DF2, so their agreement shows little, and RPBE has no dispersion, so it binds large fragments too weakly. A star marks what is adsorbed. Each fragment is alone in its cell on a clean face, where a film that grows is crowded and rough. Energies are electronic, with no zero-point energy unless they say so. The slab is Al32Ru32, with its lowest 32 atoms held, in a cell of 1.01 nm² by 22.5 Å, with a dipole correction. Its k-mesh is 2×2 shifted for structures and 3×3 for energies, which are extrapolated from a Gaussian smearing of 0.2 eV. Each energy had a search for lower electronic states. rev-vdW-DF2's also tested for a magnet, and the other methods have spin only where it found one. Free molecules and solids were relaxed in rev-vdW-DF2 too, in cells and meshes of their own, and each method has one cutoff for them and the slab. Atoms count as bonded within 1.22 times the sum of their covalent radii plus 0.1 Å, and hollows of different stacking aren't told apart. Wavenumbers are with the slab held still, so by the reduced mass the stretch of a bond to one of its atoms is too low, by up to about half where that atom is much the lighter.", "search": "The learned potential PET-MAD relaxed 112 starts, which were made by docking it at random sites. It then tried 96 changes to the lowest. Another learned potential relaxed 144 more starts. DFT relaxed 5 of the proposed structures.", "known_errors": ["Against 9 binding energies of H, O and small molecules on Ru, Rh and Ir, derived from measurements, the mean absolute error was 0.33 eV (29% of the mean size) in rev-vdW-DF2, 0.49 (43%) in r²SCAN+rVV10, 0.33 (29%) in optB88-vdW and 0.29 (25%) in RPBE. In rev-vdW-DF2, all of them were too strong. RPBE's error is mostly that of NH₃ and two alkanes, which it binds too weakly or not at all. In rev-vdW-DF2, 7 differences between them of over 0.2 eV (0.61 on average) were 25% off, and 100% had the right sign. So rev-vdW-DF2 missed our pass mark (0.2 eV and 25%, with differences under 50% off and 85% right in sign). Trends between faces are barely tested. No measured case had a halogen, a precursor or a large ligand, or was on Mo or a compound.", "A random 75 early fragments were searched again, about three times as hard and from another seed. In rev-vdW-DF2 that found a state over 0.1 eV lower (3% of a mean formation energy) in 6 of them, by at most 0.8 eV. The larger ones among them had had about 50 to 65 starts on PET-MAD, where later ones have 112."], "first_starts_that_became_something_else_on_PET-MAD": {"cyclo[C(O)CH2CHC(O)CH]*": 5, "cyclo[C(CH2)CHC(O)CHO]*": 3, "cyclo[C(O)CH(C(CH2)(O))CH]*": 1, "cyclo[C(CHC(CH)(O))CH2O]*": 1, "others": 4}, "formation_energy_eV": {"reaction": "5 CH4(g) + 2 H2O(g) → CH2C(O)CHC(CH)O* + 10 H2(g)", "rev-vdW-DF2": 4.8, "r²SCAN+rVV10": 5.33, "optB88-vdW": 4.74, "RPBE": 7.27, "range": "2.53 eV, 46% of their mean size (0.59 eV without RPBE)", "signs": "agree"}, "in_rev-vdW-DF2": {"bonded": "C to 2 Ru; C to 1 Al and 1 Ru (×2); O to 1 Al (×2); C to 1 Ru (×2)", "bonds_to_the_slab_Å": {"C1–Ru(s)": [2.05, 2.16], "C3–Ru(s)": [2.17], "C3–Al(s)": [2.5], "O4–Al(s)": [1.83], "C5–Ru(s)": [2.22], "C7–Al(s)": [2.45], "C7–Ru(s)": [2.46], "C8–Ru(s)": [2.27], "O11–Al(s)": [1.84]}, "own_bonds_Å": {"C1–C3": 1.47, "C3–O4": 1.35, "C3–C5": 1.45, "C5–C7": 1.47, "C7–C8": 1.41, "C7–O11": 1.35}, "bader_charge_e": -1.99, "bader_charges_e": {"C1": -0.41, "C3": 0.54, "O4": -1.27, "C5": -0.1, "C7": 0.52, "C8": -0.14, "O11": -1.28}, "work_function_eV": {"clean": 4.91, "with_it": 4.76}, "d_band_centre_of_the_bonded_atoms_when_clean_eV": -0.83, "largest_move_of_a_slab_atom_Å": 0.22, "poses_and_their_eV_above_it_on_the_structures_mesh": [["C to 2 Ru; C to 1 Al and 1 Ru (×2); O to 1 Al (×2); C to 1 Ru (×2)", 0.0], ["C to 2 Ru; C to 1 Ru (×4); O to 2 Al; O to 1 Al and 1 Ru", 0.01], ["C to 1 Al and 2 Ru; C to 1 Al and 1 Ru (×2); O to 1 Al and 1 Ru (×2); C to 1 Ru (×2)", 0.23]], "structure_Å": "C1 0.00 0.00 1.58; H2 -0.61 0.57 2.30; C3 0.27 -1.40 1.93; O4 1.51 -1.91 1.77; C5 -0.93 -2.16 2.18; H6 -1.74 -1.64 2.71; C7 -1.08 -3.61 2.05; C8 -2.30 -4.27 2.32; H9 -2.26 -5.32 2.59; H10 -3.09 -3.69 2.82; O11 0.04 -4.31 1.73; Ru(s) 0.93 1.04 0.08; Ru(s) -0.93 -1.31 0.13; Al(s) 1.92 -1.41 0.05; Al(s) 0.15 -3.88 -0.05; Ru(s) -2.55 -3.84 0.11"}, "run_times": ["a search for a fragment's poses with the learned potential PET-MAD (75 atoms): 605 s on 16 vCPUs (Intel Xeon).", "relaxations with a learned potential, and not DFT (75 atoms): 15 s on one shared H100.", "rev-vdW-DF2 relaxation of a slab, 6 runs (64 to 75 atoms): 22 to 135 s each on 16 vCPUs (AMD EPYC, Intel Xeon).", "rev-vdW-DF2 single point on a slab, with a search for lower electronic states, 4 runs (64 to 75 atoms): 40 to 566 s each on 16 vCPUs (Intel Xeon).", "r²SCAN+rVV10 single point on a slab, with a search for lower electronic states, 2 runs (64 to 75 atoms): 60 to 85 s each on 16 vCPUs (AMD EPYC).", "optB88-vdW single point on a slab, with a search for lower electronic states, 2 runs (64 to 75 atoms): 61 to 84 s each on 16 vCPUs (Intel Xeon).", "RPBE single point on a slab, with a search for lower electronic states, 2 runs (64 to 75 atoms): 22 to 35 s each on 16 vCPUs (AMD EPYC, Intel Xeon).", "rev-vdW-DF2 force constants of an adsorbate by finite differences in the DFT code, 2 runs (75 atoms): 732 to 1,044 s each on 16 vCPUs (Intel Xeon)."]}